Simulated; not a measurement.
{"step": "N–H → bare N + H on a nearby anion", "site": "a dangling bond on N, backed by three Ga", "place": "1.0 Å into the GaN from interface 2, the N face, (000-1), of GaN under Al₂SiO₅", "stack": "Al₂SiO₅ on GaN(0001)", "series": ["the step X–H → bare X + H on a nearby anion (X is the site's own atom), at the dangling bonds in a stack of Al₂SiO₅ on GaN(0001)"], "model": "The clean cell has 275 atoms and is 11.5 × 11.5 Å in the plane. It repeats 13 Å of GaN and 11 Å of amorphous Al₂SiO₅, with no vacuum. The cell is a periodic stack of 13 Å of GaN(0001), at its own r²SCAN lattice in the plane, and 11 Å of amorphous Al₂SiO₅, of about 2.8 g/cm³. The channel's two faces have 14 Ga–O, 7 N–Al, 5 N–Si, 3 N–H and 1 Ga–H bonds. The film has just enough oxygen to close every shell. The learned potentials NEP89 and PET-MAD melted the film and cooled it over about 110 ps, with restraints that kept the faces' chosen bonds, the layers and a small dipole, and kept it from crystallising. It was chosen from several such quenches for a clean gap and a weak field in the channel, in r²SCAN. r²SCAN made and undid 12 defects in it, to let it settle, and relaxed its atoms and its period. A real interface has many local structures, and this is only one model.", "method": "Plane-wave PAW DFT in our DFT code, with waves that fade out about a cutoff of 510 eV and end at 561, the one k-point (¼, ¼, ¼) and 0.01 eV of Gaussian smearing. A model of springs sketched routes for this step, with its possible partners and the sides from which they meet. A learned potential followed those, and proposed 4 routes. The meta-GGA r²SCAN took a single point at each one's top, and relaxed the ends of each, with all atoms free in a fixed lattice. It ran a climbing-image nudged elastic band of five inner images on 2 of them, and the one with about the lowest top is given, with a preference for the named bonds and for low ends. The screened hybrid HSE06 then relaxed that route's ends and band again. The values in the double range-separated hybrid HISS are single points on HSE06's structures. The values in the GGA RPBE are single points on r²SCAN's structures. The periodic images of each stage's fitted dipole are removed by this study's own model of layered dielectrics. Every functional's start, top and end were solved with a search for lower electronic states. This is one step at one site of one model, and another mechanism can be lower. The energies have no vibrations, tunnelling or temperature.", "known_errors": "Against 10 measured activation energies of H₂'s reaction with dangling bonds and of the H's loss, with zero-point terms, HSE06 was 0.35 eV off on average (16% of their size). That missed our marks, but beat predicting no change between like cases. The others' mean misses were: HISS 0.36 eV (17%), r²SCAN 0.39 eV (18%). At the Si and Ge of a channel, its barriers counted from H₂ in the gas were on average 0.33 eV too low (21%), and its energies to free an H atom 0.48 eV too high (18%). Some of the measured barriers count from H₂ dissolved in the oxide, which could move that first error by 0.1 eV (6%) either way. Those are all in Si, SiGe, SiC or SiO₂, and no other material's, passivant's or step's energy was checked. In 162 cases drawn at random, a wider search from another seed found a top over 0.1 eV lower in r²SCAN for 11, by up to 1.05 eV (65% of its barrier). In 124 cases, VASP's r²SCAN barrier on the same structures differed by 0.01 eV on average (0.9%).", "notes": ["In r²SCAN another route's end, with the products placed otherwise, lies 0.18 eV under this one's, so the barrier from there is that much higher."], "conventions": "The reaction energy is the end's less the start's. Each is this route's own local minimum, with the reactants or the products side by side, and their lowest form can lie well under it. Atoms keep their numbers in the clean stack, but for added ones and the site's own H, which follow those, and z runs across the layers. Each near atom is given in one periodic image, so a bond may cross the cell's edge. An IAO charge is an atom's charge in our DFT code's intrinsic atomic orbitals.", "bonds_in_HSE06": {"broken": ["N2–H276"], "formed": ["O257–H276"]}, "barrier_eV": {"HSE06": 1.85, "HISS": 1.93, "r²SCAN": 1.87, "RPBE": 1.79}, "reverse_barrier_eV": {"HSE06": 0.11, "HISS": 0.11, "r²SCAN": 0.11, "RPBE": 0.1}, "reaction_energy_eV": {"HSE06": 1.74, "HISS": 1.82, "r²SCAN": 1.75, "RPBE": 1.69}, "agreement_of_the_functionals": {"spread_of_the_barrier": "0.14 eV, or 8% of HSE06's barrier", "all_give_the_reaction_energy_one_sign": true}, "paths": {"HSE06": {"distance_along_it_angstrom": [0.0, 0.65, 1.26, 1.97, 2.7, 3.19, 3.72], "uncorrected_energy_eV": [0.0, 0.22, 1.29, 1.66, 1.86, 1.8, 1.74], "lengths_angstrom": {"N2–H276": [1.02, 1.03, 1.28, 1.99, 2.71, 3.23, 3.69], "O257–H276": [2.6, 2.04, 1.35, 1.0, 0.97, 0.96, 0.97]}}, "r²SCAN": {"distance_along_it_angstrom": [0.0, 0.59, 1.25, 1.93, 2.57, 3.01, 3.58], "uncorrected_energy_eV": [0.0, 0.22, 1.43, 1.71, 1.87, 1.82, 1.76], "lengths_angstrom": {"N2–H276": [1.02, 1.03, 1.39, 2.06, 2.7, 3.16, 3.66], "O257–H276": [2.59, 2.02, 1.25, 1.0, 0.97, 0.97, 0.97]}}}, "hydrogen's_vibrations_in_r²SCAN": {"moving_atoms_with_all_others_held": ["H276"], "harmonic_modes_per_cm": {"start": [920, 978, 3317], "top": ["395i", 1100, 3571], "end": [554, 1086, 3520]}, "zero_point_energy_to_add_eV": {"barrier": {"H": -0.034, "D": -0.024}, "reverse_barrier": {"H": -0.03, "D": -0.021}, "reaction_energy": {"H": -0.003, "D": -0.002}}}, "rates": {"about": "Estimates as (kT/h) exp(−barrier/kT), with any zero-point term above, and with no entropy or tunnelling. They are for atoms that already lie as at that end, so the supply of a reactant isn't in them. A barrier under 0.15 eV has none, nor has a path with no top between its ends, or an end that is held or that lies over a dip. The isotope ratio is from the harmonic partition functions of the modes above. An error of 0.1 eV is a factor of 18 at 125 °C, and of 6 at 400 °C.", "forward at 125 °C": {"log10_per_second": {"HSE06": -10.1, "HISS": -11.1, "r²SCAN": -10.3, "RPBE": -9.3}, "spread_in_decades": 1.8, "rate_over_that_with_D_for_every_moving_H": 1.4}, "forward at 400 °C": {"log10_per_second": {"HSE06": -0.4, "HISS": -1.0, "r²SCAN": -0.6, "RPBE": 0.0}, "spread_in_decades": 1.0, "rate_over_that_with_D_for_every_moving_H": 1.4}}, "electrons_in_HSE06": {"gap of GaN, eV": 3.21, "start": {"iao_charges": {"H276": 0.31, "N2": -0.82, "O257": -0.92}}, "top": {"iao_charges": {"H276": 0.43, "N2": -0.92, "O257": -0.75}, "localised orbitals over the valence edge of GaN": [{"eV": 0.29, "spin": "both", "filling": 1.0, "largest_shares": {"N2": 0.58}}]}, "end": {"iao_charges": {"H276": 0.42, "N2": -0.92, "O257": -0.75}, "localised orbitals over the valence edge of GaN": [{"eV": 0.44, "spin": "both", "filling": 1.0, "largest_shares": {"N2": 0.62}}]}}, "ends_in_HSE06": {"start": [{"atom": "H276", "bonds_angstrom": {"N2": 1.019}}, {"atom": "N2", "bonds_angstrom": {"H276": 1.019, "Ga20": 1.941, "Ga23": 1.95, "Ga17": 1.961}, "bond_angles_degrees": [106.2, 106.5, 107.4, 111.3, 111.5, 113.4]}, {"atom": "O257", "bonds_angstrom": {"Si275": 1.663, "Al229": 1.708}, "bond_angles_degrees": [144.8]}], "end": [{"atom": "H276", "bonds_angstrom": {"O257": 0.969}}, {"atom": "N2", "bonds_angstrom": {"Ga20": 1.85, "Ga17": 1.861, "Ga23": 1.865}, "bond_angles_degrees": [111.2, 112.7, 113.4]}, {"atom": "O257", "bonds_angstrom": {"H276": 0.969, "Al229": 1.798, "Si275": 1.878}, "bond_angles_degrees": [99.5, 116.6, 137.4]}]}, "near_atoms_in_HSE06_angstrom": {"start": {"H276": [-0.4, -1.17, 1.44], "O257": [0.17, 1.09, 0.29], "Al229": [-1.38, 1.68, 0.67], "Si275": [1.8, 1.41, 0.39], "O274": [1.76, 1.28, -1.48], "N2": [-0.34, -1.17, 2.46], "N7": [1.88, 1.16, 2.29], "O237": [-3.01, 1.04, 0.19], "Ga20": [1.45, -0.6, 2.92], "O186": [1.36, -2.98, -0.06], "O259": [-2.69, -1.91, 0.18], "N3": [-1.23, 1.87, 2.52], "O191": [3.23, 0.45, 0.22], "Ga17": [-1.69, 0.1, 3.12], "O264": [2.26, 2.95, 0.38], "Al208": [1.12, 2.55, -2.53], "O210": [-2.11, 3.2, 0.19], "Ga21": [0.58, 2.42, 3.01], "O204": [-1.07, -3.96, 0.25], "Ga23": [-0.67, -3.01, 3.02], "N1": [-3.46, -0.43, 2.49], "N5": [-2.49, -3.43, 2.47], "N35": [1.47, -0.65, 4.9], "N32": [-1.64, 0.09, 5.04], "Ga47": [-0.28, -1.17, 5.62], "N38": [-0.73, -2.95, 4.98]}, "top, those over 0.1 Å from the start": {"H276": [0.0, 0.0, 0.0], "O257": [0.08, 0.93, 0.25], "Al229": [-1.48, 1.68, 0.74], "Si275": [1.92, 1.4, 0.41], "O191": [3.34, 0.55, 0.2], "Ga23": [-0.66, -2.91, 2.98]}, "end, those over 0.1 Å from the start": {"H276": [0.14, 0.66, -0.7], "O257": [0.11, 1.02, 0.2], "Al229": [-1.48, 1.67, 0.74], "Si275": [1.92, 1.43, 0.44], "O191": [3.31, 0.54, 0.19]}}, "other_routes_in_r²SCAN": ["Its top lies 0.11 eV over the given one's."], "run_times": ["r²SCAN relaxation in our DFT code (275 atoms): 123 s on 16 vCPUs (AMD EPYC).", "r²SCAN single point with a search for lower states in our DFT code, 4 runs (275 atoms): 134 to 420 s each on 16 vCPUs (AMD EPYC, Intel Xeon, Intel Xeon 6975P-C).", "sketches of the reaction's routes from a model of springs: 3 s on 2 vCPUs (AMD EPYC).", "searches for saddles and their ends with a learned potential, and not DFT (275 atoms): 31 s on one shared H100.", "r²SCAN single point in our DFT code, 4 runs (275 atoms): 43 to 103 s each on 16 vCPUs (AMD EPYC, Intel Xeon).", "r²SCAN relaxation of a reaction's end in our DFT code, 8 runs (275 atoms): 74 to 325 s each on 16 vCPUs (AMD EPYC, Intel Xeon, Intel Xeon 6975P-C).", "r²SCAN elastic band in our DFT code, 2 runs (275 atoms): 702 to 1,164 s each on 16 vCPUs (AMD EPYC, Intel Xeon 6975P-C).", "HSE06 relaxation in our DFT code (275 atoms): 426 s on 16 vCPUs (AMD EPYC).", "HSE06 single point with a search for lower states in our DFT code (275 atoms): 43 s on one H200.", "HSE06 relaxation of a reaction's end in our DFT code, 2 runs (275 atoms): 377 to 548 s each on 16 vCPUs (Intel Xeon, Intel Xeon 6975P-C).", "HSE06 elastic band in our DFT code (275 atoms): 2,954 s on 32 vCPUs (AMD EPYC).", "HSE06 single point with a search for lower states in our DFT code, 3 runs (275 atoms): 1,311 to 1,998 s each on 32 vCPUs (Intel Xeon).", "HISS single point with a search for lower states in our DFT code, 3 runs (275 atoms): 650 to 1,025 s each on 32 vCPUs (AMD EPYC).", "HISS single point with a search for lower states in our DFT code (275 atoms): 75 s on one H100.", "RPBE single point with a search for lower states in our DFT code, 4 runs (275 atoms): 118 to 322 s each on 16 vCPUs (AMD EPYC, AMD EPYC 9755, Intel Xeon 6975P-C, Intel Xeon Platinum 8259CL).", "r²SCAN displacements of hydrogen in our DFT code, 3 runs (275 atoms): 282 to 399 s each on 16 vCPUs (Intel Xeon)."]}